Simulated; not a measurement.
{"formula": "Na3CeF8", "space_group": "Pm-3m", "property": "band gap", "method": {"name": "HSE06, without phonons or spin–orbit coupling", "program": "dft", "known_error": "In our tests HSE06 and r²SCAN disagreed on which magnets are half-metals, as on Co₂MnSi and Co₂FeSi, and we have no test of one spin's gap against measurement."}, "notes": ["HSE06 exaggerates a metal's splitting of the spins, and can make a half-metal of one that really has no such gap, or no moments.", "The calculation keeps the crystal's symmetry, so it could miss a gap that needs orbitals or charges to order, or atoms to pair.", "The remaining notes are on the crystal's structure and ground state.", "r²SCAN leaves the 4f electron of trivalent Ce at the Fermi level, which can make an insulator a metal. A partly filled 4f shell has several states in r²SCAN, and a calculation can end in one that is up to 0.1 eV per atom above the lowest.", "Without a U, r²SCAN can turn an insulating oxide or halide with moments into a metal.", "r²SCAN can give a metal moments that are too large, or that the real one lacks, and can choose the wrong order."], "caution": "The crystal's structure or ground state is in some doubt; see the notes after the results.", "values": {"band_gap_eV": 0.0, "gap_of_one_spin_eV": 5.15, "sizes_of_the_largest_moments_within_atomic_spheres_μB": {"F": 0.14}}, "structure": {"cell": {"a": 5.439}, "sites": [["Na", "3c", 0, 0.5, 0.5], ["Ce", "1a", 0, 0, 0], ["F", "8g", 0.2399, 0.2399, 0.2399]], "relaxed_in": "r²SCAN", "starting_structure": "a calculated one from the Alexandria database"}, "ground_state": {"method": "r²SCAN", "program": "dft", "energy_above_hull_meV_per_atom": 50, "band_gap_eV": 0.0, "magnetic_order": "ferromagnetic", "kind_of_order_is_decided_in_this_method": false}, "notes_on_the_results": {"notes": ["It is a half-metal in HSE06: the majority spin has a gap of 5.15 eV, with the Fermi level about 0.5 eV above the gap's lower edge.", "In r²SCAN it is a half-metal too.", "The remaining notes are on the crystal's structure and ground state.", "The magnetic order is undecided, since a rougher run with opposed spins, which are slight within the atomic spheres, ended near or below parallel spins and wasn't followed up.", "The ground state's Fermi level lies about 0.2 eV below a gap of about 2.9 eV, with 1 hole between them for every 12 atoms."]}, "run_times": {"this_property": ["HSE06 single point with band energies (12 atoms, 5×5×5 k-mesh, bands at 6 k-points, spin-polarised): 2.8 min on 16 vCPUs (Intel Xeon).", "PBEsol+U single point (12 atoms, 3×3×3 k-mesh, spin-polarised): 5 s on 4 vCPUs (Intel Xeon).", "HSE06 single point (12 atoms, 5×5×5 k-mesh, spin-polarised): 34 s on 16 vCPUs (Intel Xeon).", "Together these used 54 vCPU-minutes."]}}